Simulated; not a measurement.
{"formula": "Zr2TiPdN", "space_group": "P4/mmm", "property": "Bader charges", "method": {"name": "r²SCAN, with Bader's analysis of the density", "program": "our DFT code", "known_error": "In our tests on over 100 crystals, our DFT code's and VASP's mean charges of an element differed by 0.01 e in the median, and by about 0.3 e at most, in perchlorates, where our DFT code's match a calculation with all the electrons."}, "notes": ["A Bader charge is not an oxidation state: in a salt it's usually smaller, and in an alloy it also counts how the atoms share the space.", "Our own script averages the atoms' charges, and gives any maximum of the density on a bond between two like atoms of a non-metal or metalloid to those atoms.", "Electrons between the atoms, as in an electride, count as an atom's unless the density has a maximum there.", "The remaining notes are on the crystal's structure and ground state.", "r²SCAN can give a metal moments that are too large, or that the real one lacks, and can choose the wrong order."], "structure": {"cell": {"a": 4.471, "c": 4.039}, "sites": [["Zr", "2e", 0, 0.5, 0.5], ["Ti", "1a", 0, 0, 0], ["Pd", "1c", 0.5, 0.5, 0], ["N", "1b", 0, 0, 0.5]], "relaxed_in": "r²SCAN", "starting_structure": "a calculated one from the Alexandria database"}, "values": {"mean_charges_e": {"Zr": 1.52, "Ti": 1.2, "Pd": -2.16, "N": -2.07}, "mean_basin_volumes_Å3": {"Zr": 14.6, "Ti": 11.9, "Pd": 27.9, "N": 11.8}}, "ground_state": {"method": "r²SCAN", "program": "our DFT code", "energy_above_hull_meV_per_atom": 93, "magnetic_order": "ferromagnetic"}, "run_times": {"this_property": ["Our DFT code, r²SCAN single point with Bader charges (5 atoms, 1,024 k-points, spin-polarised): 36 s on 4 vCPUs (AMD EPYC)."]}}